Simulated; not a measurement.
{"formula": "La6GaGe2", "space_group": "Immm", "property": "relaxed structure and formation energy", "method": {"name": "r²SCAN", "program": "dft", "known_error": "On alloys and other crystals with few anions or none in our tests, it missed measured formation enthalpies by 0.05 eV per atom and volumes by 1.5% on average. Its competing phases and elements may have used any of our builds. Put on one zero, their energies agreed within 0.13 meV per atom in nine of ten, but about one magnetic run in fifty ended in another state."}, "notes": ["A learned potential took the relaxation's first steps, and DFT finished it. No distortion of lower symmetry was looked for, except any that an order of spins or orbitals brings, so the crystal may be unstable against one.", "The hull is built from a list of measured and predicted phases of these elements, in the same method. Most of those were relaxed by a learned potential and then loosely by DFT, which in a few left the potential's cell as it was.", "The states at the Fermi level are averaged over about 0.1 eV.", "A label such as La1 counts that element's sites, in the structure's order.", "The formation energy is relative to double hcp La, α-Ga and diamond Ge.", "Our list of phases has no other structure of this formula, so none was compared."], "caution": "Some of these results are doubtful; see the notes after them.", "values": {"formation_energy_eV_per_atom": -0.614, "energy_above_hull_meV_per_atom": 65, "cohesive_energy_eV_per_atom": 4.41, "band_gap_eV": 0.0, "states_at_fermi_level_per_eV_per_atom": 0.64, "unenhanced_sommerfeld_coefficient_mJ_per_K2_per_mol_of_atoms": 1.51, "density_g_per_cm3": 6.27, "volume_Å3_per_atom": 30.84, "magnetic_order": "ferromagnetic", "kind_of_order_is_decided_in_this_method": false, "net_moment_μB_per_formula_unit": 0.57, "dimensions_of_bonding": 3, "is_polar": false, "nearest_neighbours_Å": {"Ge–Ge": 2.49, "La–Ge": 3.07, "La–Ga": 3.22}, "neighbours": {"La1": "2 Ge at 3.20 and 3.46 Å, 2 Ga at 3.30 and 3.40 Å and 8 La at 3.64 to 3.94 Å", "La2": "3 Ge (1 at 3.07 and 2 at 3.14 Å), 1 Ga at 3.40 Å and 9 La at 3.59 to 3.94 Å", "La3": "2 Ga at 3.22 and 4.16 Å, 3 Ge (2 at 3.23 and 1 at 3.29 Å) and 9 La at 3.67 to 3.94 Å", "Ga1": "8 La (4 at 3.22 and 4 at 3.40 Å)", "Ga2": "12 La (4 at 3.30, 4 at 3.40 and 4 at 4.16 Å) [distorted icosahedron]", "Ge1": "1 Ge at 2.97 Å and 8 La (4 at 3.14, 2 at 3.20 and 2 at 3.29 Å)", "Ge2": "1 Ge at 2.49 Å and 8 La (2 at 3.07, 4 at 3.23 and 2 at 3.46 Å)"}, "shortest_distances_of_other_pairs_Å": {"Ga–Ge": 3.78}, "lowest_mixture_of_other_formulas": [{"formula": "La7Ge3", "space_group": "P6_3mc", "share_of_atoms": 0.617, "formation_energy_eV_per_atom": -0.696, "structure_is_from": "Alexandria"}, {"formula": "La5Ga3", "space_group": "P4/ncc", "share_of_atoms": 0.296, "formation_energy_eV_per_atom": -0.557, "structure_is_from": "the Materials Project"}, {"formula": "La4Ge3", "space_group": "I-43d", "share_of_atoms": 0.086, "formation_energy_eV_per_atom": -0.974, "structure_is_by_analogy": true}], "energy_above_that_mixture_meV_per_atom": 65}, "structure": {"cell": {"a": 9.998, "b": 10.527, "c": 10.548}, "sites": [["La", "8l", 0, 0.1962, 0.256], ["La", "8m", 0.2891, 0, 0.33], ["La", "8n", 0.2651, 0.1743, 0], ["Ga", "2a", 0, 0, 0], ["Ga", "2c", 0.5, 0.5, 0], ["Ge", "4g", 0, 0.3587, 0], ["Ge", "4j", 0.5, 0, 0.1179]], "relaxed_in": "r²SCAN", "before_relaxation": {"source": "a calculated one from the Alexandria database", "space_group": "Immm", "cell": {"a": 10.035, "b": 10.427, "c": 10.561}, "sites": [["La", "8l", 0, 0.1973, 0.2544], ["La", "8m", 0.289, 0, 0.3292], ["La", "8n", 0.2655, 0.1752, 0], ["Ga", "2a", 0, 0, 0], ["Ga", "2c", 0.5, 0.5, 0], ["Ge", "4g", 0, 0.3594, 0], ["Ge", "4j", 0.5, 0, 0.1193]]}}, "notes_on_the_results": {"notes": ["The magnetic order is undecided, since the lowest states are too close to rank with confidence. DFT often gives a metal weak moments that the real one lacks, so this one's may not be real."]}, "run_times": {"relaxation_and_ground_state": ["The learned potential PET-MAD, first guess at the structure, which DFT may not use (18 atoms): 16 s on 4 vCPUs (Intel Xeon).", "r²SCAN single point, 2 runs (18 atoms): 23 s (72 k-points, light settings) and 60 s (3×3×3 k-mesh, spin-polarised) on 4 vCPUs (AMD EPYC).", "r²SCAN single point, 11 runs: from 17 s (18 atoms, 192 k-points) to 97 s (18 atoms, 72 k-points, spin-polarised, light settings) on 16 vCPUs, summing to 7.1 min.", "r²SCAN relaxation, 3 runs (18 atoms): from 25 s (72 k-points, 6 steps) to 92 s (72 k-points, spin-polarised, 7 steps) on 16 vCPUs (AMD EPYC), summing to 2.6 min.", "r²SCAN single point with band energies (18 atoms, 192 k-points, bands at 107 k-points, spin-polarised): 2.1 min on 16 vCPUs (AMD EPYC).", "Together these used 3.3 vCPU-hours."]}}